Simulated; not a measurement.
{"formula": "NbMn2", "space_group": "Cmcm", "property": "relaxed structure and ground state", "method": {"name": "r²SCAN0", "program": "dft", "in_general": "The crystal is relaxed with density functional theory in a plane-wave PAW code, using r²SCAN0, a hybrid of r²SCAN with a quarter of exact exchange, with spin. DFT starts from a learned potential's guess (PET-MAD or PET-OMat) where that lies near the starting structure, and from the starting structure too where the guess goes far. A few collinear magnetic orders are tried wherever a moment survives, and the relaxation keeps the starting symmetry unless such an order lowers it. All this is at 0 K, for perfectly ordered crystals, without zero-point energy, spin–orbit coupling, a Hubbard U or long-range dispersion forces. Here r²SCAN relaxes each crystal first and searches its magnetic orders. r²SCAN0 then relaxes it again on a coarser k-mesh, and its energy is corrected to the usual mesh by the change that r²SCAN shows between the two. In HSE06, where we tested it, that leaves an error of about 2 meV per atom in an insulator, and up to 20 in a metal. Where both functionals give a crystal no moments and a gap of over 0.15 eV, and r²SCAN shows that the coarser mesh displaces its structure, that is corrected in the same way.", "caveats": ["In a magnetic alloy or element, r²SCAN0 has several states of the d orbitals, and one of lower symmetry may lie below this one. In our tests in HSE06 one did in four of eight such metals, by 0.04 to 0.21 eV per atom."]}, "notes": ["In a magnetic alloy or element, r²SCAN0 has several states of the d orbitals, and one of lower symmetry may lie below this one. In our tests in HSE06 one did in four of eight such metals, by 0.04 to 0.21 eV per atom.", "r²SCAN0 began from r²SCAN's result, and ran on a coarser k-mesh. Its energy is corrected to the usual mesh by the change that r²SCAN shows between the two, which in a metal leaves it uncertain by 5 to 20 meV per atom."], "structure": {"cell": {"a": 5.364, "b": 8.985, "c": 8.392}, "sites": [["Nb", "8f", 0, 0.3479, 0.0721], ["Mn", "4a", 0, 0, 0], ["Mn", "4c", 0, 0.8292, 0.25], ["Mn", "8g", 0.2455, 0.5929, 0.25]], "relaxed_in": "r²SCAN0", "starting_structure": "a calculated one from the Materials Project", "before_relaxation": {"space_group": "P6_3/mmc", "cell": {"a": 5.088, "c": 7.937}, "sites": [["Nb", "4f", "1/3", "2/3", 0.0601], ["Mn", "2a", 0, 0, 0], ["Mn", "6h", 0.8302, 0.6604, 0.25]]}}, "values": {"volume_Å3_per_atom": 16.85, "density_g_per_cm3": 6.66, "formation_energy_eV_per_atom": 0.15, "band_gap_eV": 0.0, "magnetic_order": "antiferromagnetic", "net_spin_moment_μB_per_formula_unit": 0.0, "largest_atomic_spin_moment_μB": 4.21}, "notes_on_the_results": {"notes": ["Relaxed NbMn₂: space group Cmcm, 12 atoms in the primitive cell, 16.85 Å³ per atom, 6.66 g/cm³", "The crystal began in space group P6_3/mmc with 12 atoms in the primitive cell, and lost some of that symmetry.", "Neighbours: Nb has 12 Mn at 2.97 to 3.18 Å and 4 Nb (2 at 2.99 and 2 at 3.43 Å). Mn1 has 6 Mn (2 at 2.60 and 4 at 2.64 Å) and 6 Nb (4 at 3.07 and 2 at 3.18 Å) [icosahedron]. Mn2 has 6 Mn (2 at 2.50, 2 at 2.60 and 2 at 2.73 Å) and 6 Nb (4 at 3.07 and 2 at 3.14 Å) [icosahedron]. Mn3 has 6 Mn at 2.50 to 2.73 Å and 6 Nb (2 at 2.97, 2 at 3.05 and 2 at 3.06 Å) [icosahedron].", "Formation energy: 0.150 eV per atom, from bcc Nb (space group Im-3m) and antiferromagnetic δ-Mn (space group Im-3m, not its usual form).", "Magnetism: antiferromagnetic, with no net moment. Spins are opposed in all of the Mn2–Mn3 pairs at 2.50 Å and in all of the Mn1–Mn2 pairs at 2.60 Å. The moments within atomic spheres, whose radii are about 0.4 of each atom's shortest bond and so grow with it, are Nb ±0.62, Mn1 ±4.21, Mn2 ±4.09, Mn3 ±4.05 μB. This order is the lowest that a search in r²SCAN found from 31 collinear starts.", "r²SCAN had relaxed the crystal to 14.68 Å³ per atom.", "Band gap (r²SCAN0): none, so it is a metal."]}, "run_times": {"this_calculation": ["r²SCAN single point, 4 runs (12 atoms, spin-polarised): from 16 s (75 k-points) to 1.7 min (240 k-points, light settings) on 4 vCPUs, summing to 3.8 min.", "r²SCAN single point (12 atoms, 245 k-points, spin-polarised, light settings): 62 s on 16 vCPUs (AMD EPYC).", "r²SCAN relaxation, with its SCF unconverged (12 atoms, 320 k-points, spin-polarised, 2 steps): 80 s on 16 vCPUs (AMD EPYC).", "r²SCAN relaxation (12 atoms, 320 k-points, spin-polarised, 12 steps): 9.3 min on 16 vCPUs (AMD EPYC).", "r²SCAN single point, 17 runs (12 atoms, light settings): from 17 s (240 k-points, spin-polarised) to 2.5 min (245 k-points, spin-polarised) on 4 vCPUs, summing to 16 min.", "r²SCAN single point, 17 runs (spin-polarised): from 12 s (12 atoms, 245 k-points, light settings) to 59 s (24 atoms, 224 k-points) on 16 vCPUs, summing to 7.0 min.", "r²SCAN relaxation, 4 runs (spin-polarised): from 31 s (12 atoms, 320 k-points, 7 steps) to 82 s (12 atoms, 320 k-points, 8 steps) on 16 vCPUs, summing to 3.2 min.", "r²SCAN0 single point, 2 runs (24 atoms, 54 k-points, spin-polarised): 34 to 41 min each on 32 vCPUs (AMD EPYC).", "r²SCAN0 relaxation (24 atoms, 54 k-points, spin-polarised, 7 steps): 80 min on 32 vCPUs (AMD EPYC).", "Together these used 89 vCPU-hours."]}}